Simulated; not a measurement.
{"formula": "RbScIn2Br6", "space_group": "R-3", "property": "electric field gradients and quadrupole couplings", "method": {"name": "r²SCAN+rVV10", "program": "dft", "known_error": "In our tests on 74 crystals, 83 quadrupole couplings of various elements lay typically 10% from the measured ones, and within 25% four times in five, though small ones can be far off."}, "notes": ["The gradients are for atoms at rest. Vzz is the tensor's principal value of largest size. A coupling is the size of eQVzz/h, for the isotope's tabulated quadrupole moment Q (Stone, IAEA, INDC(NDS)-0833, 2021).", "Spin–orbit coupling is left out, which can move the gradients at and beside In. In our tests it moved some heavy elements' by next to nothing, and Bi's in Bi₂Se₃ by over half.", "The remaining notes are on the crystal's structure and ground state.", "The gap of a halide in r²SCAN+rVV10 is typically 25 to 35% too narrow, by our tests."], "caution": "Some of these results are doubtful; see the notes after them.", "values": {"sites": {"Rb": {"Vzz_1e21_V_per_m2": 3.95, "asymmetry": 0.0, "isotope": "87Rb", "quadrupole_coupling_size_MHz": 12.7, "highest_NQR_line_MHz": 6.37}, "Sc": {"Vzz_1e21_V_per_m2": -0.116, "asymmetry": 0.0, "isotope": "45Sc", "quadrupole_coupling_size_MHz": 0.616, "highest_NQR_line_MHz": 0.132}, "In": {"Vzz_1e21_V_per_m2": -3.11, "asymmetry": 0.0, "isotope": "115In", "quadrupole_coupling_size_MHz": 58.1, "highest_NQR_line_MHz": 9.68}, "Br": {"Vzz_1e21_V_per_m2": -9.13, "asymmetry": 0.91, "Vzz_axis": "at right angles to c", "isotope": "79Br", "quadrupole_coupling_size_MHz": 68.2, "highest_NQR_line_MHz": 38.5}}}, "structure": {"cell": {"a": 8.526, "c": 16.943}, "sites": [["Rb", "3a", 0, 0, 0], ["Sc", "3b", 0, 0, 0.5], ["In", "6c", 0, 0, 0.2707], ["Br", "18f", 0.0307, 0.2646, 0.5917]], "relaxed_in": "r²SCAN+rVV10", "starting_structure": "a calculated one from the Alexandria database"}, "ground_state": {"method": "r²SCAN+rVV10", "program": "dft", "energy_above_hull_meV_per_atom": 43, "magnetic_order": "none"}, "notes_on_the_results": {"notes": ["By Löwdin's projections, Br's p orbital along the axis of Vzz holds 1.88 electrons, and the two across it 1.79 each on average. These counts move charge from anions to cations, so they compare only between sites with like neighbours, and to about 0.03 electron. In our tests an imbalance of under 0.2 electron followed the gradient poorly.", "Where the asymmetry is near 1, Vzz's sign and axis say little.", "The remaining notes are on the crystal's structure and ground state.", "The crystal's relaxation began in space group R3 with 10 atoms in the primitive cell, and ended within 0.03 Å of the higher symmetry of space group R-3."]}, "run_times": {"this_property": ["r²SCAN+rVV10 single point with electric field gradients (10 atoms, 5×5×5 k-mesh): 38 s on 4 vCPUs (Intel Xeon).", "r²SCAN+rVV10 single point (10 atoms, 5×5×5 k-mesh): 37 s on 4 vCPUs (Intel Xeon).", "Together these used 5.0 vCPU-minutes."]}}